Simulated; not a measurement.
{"reaction": "SiMe3(NEtMe) → SiMe3(NHMe) + C2H4", "what": "Loss of an alkene from NEtMe in (ethylmethylamino)trimethylsilane, in the gas", "ligands": {"Me": "methyl", "NEtMe": "ethylmethylamido", "NHMe": "methylamido"}, "about": "Each species is calculated as one uncharged molecule in vacuum, in its lowest form found, whatever its form in a real solid, liquid or vapour. Molecules are chosen to fill series, and some have never been made.", "series": ["Loss of an alkene from NEtMe in MMe3(NEtMe), in the gas", "Loss of an alkene from X in SiMe3X, in the gas", "Loss of an alkene from NEtMe in Si(NEtMe)Z3, in the gas"], "method": {"program": "The DFT code, in Gaussian basis sets, with all electrons and scalar relativity (X2C).", "structures": "Shapes, conformers and spins were searched with the learned potential OrbMol-v2. The lowest few of each spin were then relaxed in PBE0-D3(BJ), which also gave the harmonic vibrations. That used x2c-TZVPPall on C and H, and the energies' basis on other atoms.", "energies": "Single points on those structures, each with a search for lower electronic states, in x2c-TZVPPall (quadruple zeta from K on) with added diffuse functions, and with no counterpoise correction. Open shells are unrestricted, and so is a singlet where that lowers it. Each species has the spin that is lowest in ωB97M-V, which is the main method. ωB97M(2) is a double hybrid.", "CCSD(T)": "On restricted Hartree–Fock orbitals, in x2c-TZVPPall, plus MP2's change on going to x2c-QZVPPall with added diffuse functions. Hf to Hg instead have cc-pwCVTZ-PP and cc-pwCVQZ-PP, with core potentials. The valence is correlated, with any shells just under it, and the rest is frozen. It isn't extrapolated to a complete basis.", "thermal_terms": "An ideal gas at 1 bar, of rigid rotors with PBE0-D3(BJ)'s unscaled harmonic vibrations. The entropy of modes under about 100 cm⁻¹ is damped by Grimme's formula. Only one conformer counts, so entropies and free energies of floppy molecules are rough. All the methods share these terms, and the spin–orbit shift.", "charges_and_bond_orders": "Intrinsic charges and spin populations come from the DFT code's own form of intrinsic atomic orbitals, and bond orders are Wiberg–Mayer indices in similar orbitals.", "spin_orbit_coupling": "Only degenerate radicals' first-order lowering is counted, from their PBE0 orbitals, or for a free atom from the DFT code's built-in PBE atom."}, "check_against_measurements": "This kind of step is unchecked, as the check had no such case. On 16 measured enthalpies of reductive elimination (of H2, CH4, SiH4 or a halogen, mostly from groups 13 and 14), ωB97M-V is off by a mean of 11 kJ/mol (3.7%), and passes the marks that were set beforehand.", "check_of_the_search": "Of 139 random reactions that were searched again, with 2.5 times the effort and other random starts, 0 of 263 species and 2 of 32 saddles came out over 4 kJ/mol lower. The largest fall in a barrier was 41 kJ/mol (13%). The reaction enthalpies moved by a mean of 0.1 kJ/mol (0.04%). That leaves out 1 whose repeat hadn't ended.", "products_less_reactants": {"enthalpy_at_298_K_kJ_per_mol": {"ωB97M-V": 75.9, "PBE0-D3(BJ)": 89.0, "r²SCAN-D4": 79.5, "ωB97M(2)": 77.6, "CCSD(T)": 72.5}, "agreement": "The 5 values agree on its sign. They span 16 kJ/mol, or 22% of ωB97M-V's.", "its_parts_kJ_per_mol": {"ωB97M-V electronic energy": 86.6, "spin–orbit shift": 0.0, "PBE0-D3(BJ) zero-point energy": -14.8, "heating to 298 K": 4.1}, "PBE0-D3(BJ)_entropy_at_298_K_J_per_mol_K": 172, "ωB97M-V_Gibbs_energy_at_1_bar_kJ_per_mol": {"298 K": 25, "500 K": -11, "700 K": -46}, "D3(BJ)_dispersion's_part_of_PBE0's_value_kJ_per_mol": 14.6}, "barrier": {"path": "One step, in the reactant's spin, in which a hydrogen moves from the alkyl group's second carbon to the ligand's donor atom, whose bond to that group breaks. No other mechanism was searched, and one may be faster.", "search": "It's the lowest found in 24 tries with the learned potential OrbMol-v2, refined in PBE0-D3(BJ). Only the potential's own saddle, which lies close by, was followed downhill to both sides.", "check_against_measurements": "This kind of step is unchecked, as the check had no such case. A check on 9 measured activation energies (of β-hydride elimination from alkyls of B, Al and Ga, and of the decay of SiH4, Si2H6 and GeH4) missed its marks, as only 5 gave a saddle in PBE0. With ωB97M-V added for such saddles, 9 of the same cases give one, and ωB97M-V is off by a mean of 10 kJ/mol (6.3%), and most on Si2H6, whose saddle lies under its products. Its changes between like molecules are 83% off, and too few are clear for a verdict.", "from_the_separate_reactants_to_the_saddle_without_tunnelling": {"enthalpy_at_298_K_kJ_per_mol": {"ωB97M-V": 273.4, "PBE0-D3(BJ)": 269.0, "r²SCAN-D4": 263.9, "ωB97M(2)": 275.0, "CCSD(T)": 274.7}, "agreement": "The 5 values agree on its sign. They span 11 kJ/mol, or 4% of ωB97M-V's.", "its_parts_kJ_per_mol": {"ωB97M-V electronic energy": 289.1, "spin–orbit shift": 0.0, "PBE0-D3(BJ) zero-point energy": -15.2, "heating to 298 K": -0.5}, "PBE0-D3(BJ)_entropy_at_298_K_J_per_mol_K": -4, "ωB97M-V_Gibbs_energy_at_1_bar_kJ_per_mol": {"298 K": 275, "500 K": 275, "700 K": 276}, "D3(BJ)_dispersion's_part_of_PBE0's_value_kJ_per_mol": -2.0}, "saddle_in_PBE0-D3(BJ)": {"imaginary_wavenumber_cm⁻¹": 830, "breaking": [{"bond": "C–H", "length_Å": 1.753, "order": 0.27}, {"bond": "N–C", "length_Å": 1.575, "order": 0.83}], "forming": [{"bond": "N–H", "length_Å": 1.128, "order": 0.58}], "moving_hydrogen's_intrinsic_charge_e": 0.29, "centre's_intrinsic_charge_e": 1.27, "atoms_Å": "Si 0.000 0.000 0.000; C 1.317 -0.885 -0.980; H 1.085 -1.951 -1.044; H 2.297 -0.784 -0.510; H 1.387 -0.501 -1.999; C -0.107 -0.605 1.755; H 0.863 -0.596 2.253; H -0.487 -1.629 1.774; H -0.782 0.026 2.336; C -1.658 -0.110 -0.846; H -2.399 0.511 -0.338; H -2.017 -1.142 -0.823; H -1.613 0.197 -1.893; C 1.000 2.868 2.118; C 1.652 2.107 1.024; N 0.424 1.753 0.104; C 0.401 2.537 -1.132; H 1.356 3.890 2.234; H -0.139 2.307 0.910; H 0.982 2.350 3.076; H 2.129 1.158 1.287; H 2.342 2.668 0.391; H -0.542 2.402 -1.660; H 0.508 3.592 -0.867; H 1.221 2.249 -1.791"}}, "rates": {"method": "Transition-state theory for this one path, with no tunnelling or recrossing. It's capped where the step or its reverse would outrun the collisions of hard spheres 5 Å across. It's the forward rate alone, in the high-pressure limit, so a small molecule at a reactor's pressure can be far slower, and a surface far faster. The rates aren't checked against measurements, and an error of 10 kJ/mol changes one 8-fold at 300 °C. The methods share their entropies, whose error can be tenfold too, and isn't in the spread.", "200 °C": {"log10_of_the_rate_per_s": {"ωB97M-V": -17.4, "PBE0-D3(BJ)": -16.9, "r²SCAN-D4": -16.3, "ωB97M(2)": -17.6, "CCSD(T)": -17.5}, "spread_across_methods_in_powers_of_ten": 1.2, "in_ωB97M-V": {"set_by": "the saddle", "ΔH_kJ_per_mol": 274, "log10_of_the_prefactor_of_exp(−ΔH/RT)_per_s": 12.8}}, "300 °C": {"log10_of_the_rate_per_s": {"ωB97M-V": -12.0, "PBE0-D3(BJ)": -11.6, "r²SCAN-D4": -11.2, "ωB97M(2)": -12.2, "CCSD(T)": -12.2}, "spread_across_methods_in_powers_of_ten": 1.0, "in_ωB97M-V": {"set_by": "the saddle", "ΔH_kJ_per_mol": 274, "log10_of_the_prefactor_of_exp(−ΔH/RT)_per_s": 12.9}}, "400 °C": {"log10_of_the_rate_per_s": {"ωB97M-V": -8.3, "PBE0-D3(BJ)": -7.9, "r²SCAN-D4": -7.5, "ωB97M(2)": -8.4, "CCSD(T)": -8.4}, "spread_across_methods_in_powers_of_ten": 0.9, "in_ωB97M-V": {"set_by": "the saddle", "ΔH_kJ_per_mol": 274, "log10_of_the_prefactor_of_exp(−ΔH/RT)_per_s": 13.0}}}, "species": [{"species": "SiMe3(NEtMe)", "name": "(ethylmethylamino)trimethylsilane", "formula": "C6H17NSi", "spin": "singlet", "starts_relaxed": {"by the learned potential": 32, "by DFT, until clearly higher": 3}, "in_PBE0-D3(BJ)": {"bonds_to_the_centre": [{"ligand": "Me", "count": 3, "distances_Å": {"Si–C": 1.878}, "bond_order": 0.84, "relaxed_force_constant_N_per_m": 275, "ligand's_intrinsic_charge_e": -0.32}, {"ligand": "NEtMe", "count": 1, "distances_Å": {"Si–N": 1.733}, "bond_order": 0.85, "relaxed_force_constant_N_per_m": 386, "ligand's_intrinsic_charge_e": -0.36}], "angles_degrees": {"C–Si–C": [108, 109, 110], "C–Si–N": [108, 109, 112]}, "centre's_charge_e": {"intrinsic": 1.28, "Bader": 2.93}, "dipole_moment_D": 0.25, "highest_filled_level_eV": -5.97, "orbital_gap_eV": 5.73, "zero_point_energy_kJ_per_mol": 582.0, "entropy_at_298_K_J_per_mol_K": 461, "strongest_harmonic_infrared_bands_[cm⁻¹,km/mol]": [[853, 162], [865, 110], [1042, 101], [1275, 104], [3127, 78]], "atoms_Å": "Si 0.000 0.000 0.000; C -1.017 -0.250 1.560; H -0.381 -0.484 2.417; H -1.593 0.646 1.803; H -1.723 -1.075 1.439; C 1.129 1.473 0.234; H 0.575 2.383 0.475; H 1.813 1.277 1.064; H 1.732 1.664 -0.656; C 1.020 -1.547 -0.276; H 1.673 -1.726 0.581; H 1.644 -1.447 -1.166; H 0.397 -2.436 -0.399; C -2.521 2.258 -1.204; C -1.314 1.611 -1.870; N -0.988 0.284 -1.394; C -1.902 -0.740 -1.838; H -3.420 1.651 -1.325; H -2.349 2.391 -0.133; H -2.724 3.240 -1.638; H -1.487 1.556 -2.954; H -0.443 2.256 -1.737; H -1.983 -0.738 -2.932; H -2.918 -0.633 -1.433; H -1.541 -1.728 -1.543"}}, {"species": "SiMe3(NHMe)", "name": "trimethyl(methylamino)silane", "formula": "C4H13NSi", "spin": "singlet", "starts_relaxed": {"by the learned potential": 24, "by DFT, until clearly higher": 1}, "in_PBE0-D3(BJ)": {"bonds_to_the_centre": [{"ligand": "Me", "count": 3, "distances_Å": {"Si–C": 1.878}, "bond_order": 0.84, "relaxed_force_constant_N_per_m": 276, "ligand's_intrinsic_charge_e": -0.33}, {"ligand": "NHMe", "count": 1, "distances_Å": {"Si–N": 1.729}, "bond_order": 0.87, "relaxed_force_constant_N_per_m": 378, "ligand's_intrinsic_charge_e": -0.37}], "angles_degrees": {"C–Si–C": [108, 110, 111], "C–Si–N": [106, 109, 113]}, "centre's_charge_e": {"intrinsic": 1.3, "Bader": 2.94}, "dipole_moment_D": 0.54, "highest_filled_level_eV": -6.39, "orbital_gap_eV": 6.13, "zero_point_energy_kJ_per_mol": 433.0, "entropy_at_298_K_J_per_mol_K": 414, "strongest_harmonic_infrared_bands_[cm⁻¹,km/mol]": [[854, 184], [884, 162], [1153, 108], [1271, 99], [2991, 91]], "atoms_Å": "Si 0.000 0.000 0.000; C 1.259 -1.359 -0.306; H 2.250 -0.947 -0.511; H 1.343 -2.021 0.560; H 0.973 -1.971 -1.165; C 0.464 0.956 1.538; H 1.466 1.380 1.441; H 0.465 0.312 2.421; H -0.234 1.776 1.717; C -0.028 1.114 -1.503; H -0.334 0.572 -2.401; H -0.721 1.945 -1.360; H 0.966 1.526 -1.697; C -2.309 -1.430 -0.686; N -1.594 -0.612 0.269; H -3.390 -1.354 -0.540; H -2.040 -2.494 -0.652; H -2.104 -1.077 -1.699; H -1.853 -0.802 1.223"}}, {"species": "C2H4", "name": "ethylene", "formula": "C2H4", "smiles": "C=C", "spin": "singlet"}], "run_times": ["search over shapes, conformers and spins, with the learned potential OrbMol-v2, 3 runs (6 to 25 atoms): 14 to 93 s each on 4 vCPUs (AMD EPYC).", "PBE0-D3(BJ) relaxations and vibrations, in the DFT code, 2 runs (19 to 25 atoms): 71 to 176 s each on 8 vCPUs (AMD EPYC).", "single points in four functionals, with PBE0's charges and bond orders, in the DFT code, 3 runs (19 to 25 atoms): 75 to 146 s each on 8 vCPUs (AMD EPYC).", "PBE0-D3(BJ) relaxations and vibrations, in the DFT code (6 atoms): 10 s on 4 vCPUs (AMD EPYC).", "single points in four functionals, with PBE0's charges and bond orders, in the DFT code (6 atoms): 17 s on 4 vCPUs (AMD EPYC).", "CCSD(T) in a triple-zeta basis, and MP2 in a quadruple-zeta one, in the DFT code, 2 runs (25 atoms): 381 to 440 s each on 32 vCPUs (AMD EPYC).", "CCSD(T) in a triple-zeta basis, and MP2 in a quadruple-zeta one, in the DFT code (19 atoms): 145 s on 16 vCPUs (AMD EPYC).", "CCSD(T) in a triple-zeta basis, and MP2 in a quadruple-zeta one, in the DFT code (6 atoms): 5 s on 4 vCPUs (AMD EPYC).", "search for the saddle point, with the learned potential OrbMol-v2 (25 atoms): 281 s on 4 vCPUs (AMD EPYC).", "PBE0-D3(BJ) saddle search and vibrations, in the DFT code (25 atoms): 147 s on 8 vCPUs (AMD EPYC)."]}